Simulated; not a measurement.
{"formula": "Mn4Co5Ga", "space_group": "P4/mmm", "property": "surface energy and work function", "of": {"face": "(0 0 1)", "terminations": ["Ga, with Co at 1.41 Å beneath it as cut", "Co, with Mn at 1.43 Å, Co at 2.84 Å, Mn at 4.25 Å, Co at 5.66 Å, Mn at 7.07 Å, Co at 8.48 Å and Mn at 9.90 Å beneath it as cut"]}, "method": {"name": "r²SCAN on a slab", "program": "dft", "known_error": "In our r²SCAN tests on four faces of Fe and Ni, work functions were 0.25 to 1.0 eV too low, and Fe's mean surface energy matched measurement; other magnets' are untested."}, "notes": ["The slab was started in the crystal's magnetic order, and no other was tried at the face.", "The surface stress is rough: in our test on one face of a metal, it went from 0.8 to 1.9 N/m with the mesh and the thickness.", "The moments are sizes, for each element's outermost atoms, however deep those lie. Each is within a sphere whose radius is about 0.4 of its atom's shortest bond, so a change in that bond at the face changes the value by that alone.", "The cut breaks 48.8 Co–Ga (2.47 Å), 12.2 Co–Co (2.83 Å) and 12.2 Mn–Ga (2.84 Å) bonds per nm², for the two new faces together.", "The slab's two sides differ, so its energy and stress are their means, and any pair of numbers is in the order of the terminations.", "The slab is bare and stoichiometric. A learned potential (PET-OMat) chose its cut and starting positions, from which r²SCAN relaxed it, with its middle held. A reconstruction may have been missed, and no other thickness was tried.", "The remaining notes are on the crystal's structure and ground state.", "r²SCAN puts the magnetic metals Cr, Fe and Co too low in energy beside many of their compounds, so one that has been made can seem unstable, most of all where that element is among its competing phases.", "r²SCAN can give a metal moments that are too large, or that the real one lacks, and can choose the wrong order.", "r²SCAN's large moments on Mn made several metals' volumes over 5% too large in our tests."], "structure": {"cell": {"a": 2.862, "c": 14.148}, "sites": [["Mn", "2g", 0, 0, 0.0998], ["Mn", "2g", 0, 0, 0.2993], ["Co", "1c", 0.5, 0.5, 0], ["Co", "2h", 0.5, 0.5, 0.1993], ["Co", "2h", 0.5, 0.5, 0.4002], ["Ga", "1b", 0, 0, 0.5]], "relaxed_in": "r²SCAN", "starting_structure": "a calculated one from the Alexandria database", "slab": {"atoms": 20, "thickness_A": 28.3, "surface_cell": {"a": 2.86, "b": 2.86, "gamma": 90.0}}}, "values": {"mean_surface_energy_J_per_m2": 2.19, "work_function_eV": [3.88, 3.97], "mean_tensile_surface_stress_averaged_over_directions_N_per_m": 1.5, "outer_atoms_move_out_from_slab_middle_A": [{"Ga": -0.09}, {"Co": -0.01}], "moment_within_spheres_of_topmost_atoms_μB": [{"Co": 1.24, "Mn": 3.21}, {"Co": 1.94, "Mn": 3.07}], "their_moment_within_spheres_in_the_crystal_μB": [{"Co": 1.13, "Mn": 3.15}, {"Co": 1.13, "Mn": 3.15}]}, "ground_state": {"method": "r²SCAN", "program": "dft", "energy_above_hull_meV_per_atom": 60, "magnetic_order": "antiferromagnetic"}, "notes_on_the_results": {"notes": ["Another cut of this face gives 2.01 J/m²."]}, "run_times": {"this_property": ["The learned potential PET-OMat, first guess at the structure, which DFT may not use (20 atoms): 10 s on 4 vCPUs (Intel Xeon).", "The learned potential PET-OMat, screening and relaxations of candidate slabs, 3 runs (at most 96 atoms): from 35 s (1 face) to 86 s (6 faces) on 16 vCPUs, summing to 2.7 min.", "r²SCAN relaxation in a fixed cell (20 atoms, 169 k-points, spin-polarised, cell with vacuum, 4 steps): 89 s on 4 vCPUs (Intel Xeon 6975P-C).", "r²SCAN relaxation in a fixed cell (40 atoms, 91 k-points, spin-polarised, cell with vacuum, 7 steps): 3.2 min on 16 vCPUs (AMD EPYC).", "r²SCAN single point (20 atoms, 361 k-points, spin-polarised, cell with vacuum): 4.2 min on 4 vCPUs (Intel Xeon Platinum 8488C).", "r²SCAN single point, 3 runs (spin-polarised): from 19 s (20 atoms, 1,083 k-points) to 3.9 min (40 atoms, 190 k-points, cell with vacuum) on 16 vCPUs (AMD EPYC), summing to 5.6 min.", "r²SCAN single point, 2 runs (20 atoms, spin-polarised): 5 s (874 k-points) and 5 s (912 k-points) on one H100 GPU.", "r²SCAN relaxation in a fixed cell, 2 runs (80 atoms, 26 k-points, spin-polarised, cell with vacuum): 7.0 min (8 steps) and 13 min (7 steps) on 16 vCPUs.", "r²SCAN single point, 2 runs (80 atoms, 38 k-points, spin-polarised, cell with vacuum): 3.2 to 16 min each on 16 vCPUs.", "Together these used 14 vCPU-hours and 10 s of an H100.", "These runs were for 4 cuts of its faces together."]}}